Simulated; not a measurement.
{"formula": "BaSn2F6", "space_group": "C2/c", "property": "Mössbauer parameters", "of": {"nucleus": "119Sn"}, "method": {"name": "r²SCAN", "program": "dft", "known_error": "In our tests its isomer shifts missed 27 measured ones by 0.12 mm/s on average, and its splittings were typically a quarter off, and too large for tin(II)."}, "notes": ["The parameters are for atoms at rest. Velocities are for the γ ray of 23.87 keV. The splitting has the sign of eQVzz, for the excited level's tabulated quadrupole moment Q of −132 mb (Stone, IAEA, INDC(NDS)-0833, 2021).", "The isomer shift is against CaSnO₃ or SnO₂, from the density at the nucleus by a straight line that is fitted to the measured shifts of 27 sites. How well it ranks similar crystals hasn't been tested.", "Spin–orbit coupling is left out, which can move the gradients at and beside Sn. In our tests it moved some heavy elements' by next to nothing, and Bi's in Bi₂Se₃ by over half.", "The remaining notes are on the crystal's structure and ground state.", "The gap of a halide in r²SCAN is typically 25 to 35% too narrow, by our tests."], "values": {"sites": {"Sn": {"isomer_shift_mm_per_s": 3.11, "quadrupole_splitting_mm_per_s": 2.1, "Vzz_1e21_V_per_m2": -25.4, "asymmetry": 0.08, "Vzz_axis": "at 37° to its shortest bond (to F)"}}}, "structure": {"cell": {"a": 11.524, "b": 9.323, "c": 7.519, "beta": 129.46}, "sites": [["Ba", "4e", 0, 0.1535, 0.25], ["Sn", "8f", 0.1652, 0.4007, 0.0291], ["F", "8f", 0.112, 0.0768, 0.6885], ["F", "8f", 0.1938, 0.3906, 0.4365], ["F", "8f", 0.2481, 0.1611, 0.1347]], "relaxed_in": "r²SCAN", "starting_structure": "a calculated one from the Alexandria database"}, "ground_state": {"method": "r²SCAN", "program": "dft", "energy_above_hull_meV_per_atom": 30, "magnetic_order": "none"}, "notes_on_the_results": {"notes": ["By Löwdin's projections, Sn's valence shell holds 1.62 s and 1.25 p electrons, of which the p orbital along the axis of Vzz holds 0.58 electrons, and the two across it 0.34 each on average. These counts move charge from anions to cations, so they compare only between sites with like neighbours, and to about 0.03 electron. In our tests such counts followed large changes of a gradient, but not always those of about 10%. In a few test crystals an s electron was worth about +3.6 mm/s of shift, and a p electron −0.4.", "The remaining notes are on the crystal's structure and ground state.", "Another structure of this formula, one built by analogy in space group P-1, lies 24 meV per atom below the crystal."]}, "run_times": {"this_property": ["r²SCAN single point with electric field gradients (18 atoms, 5×5×5 k-mesh): 10 s on 16 vCPUs (Intel Xeon).", "r²SCAN single point (18 atoms, 5×5×5 k-mesh): 15 s on 16 vCPUs (AMD EPYC).", "Together these used 6.7 vCPU-minutes."]}}